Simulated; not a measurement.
{"formula": "RbK2TbV2O8", "space_group": "P-3m1", "property": "infrared spectrum", "method": {"name": "r²SCAN, from the harmonic vibrations at Γ and the Born charges", "program": "our DFT code", "known_error": "In our tests of r²SCAN on 200 measured infrared and Raman lines of 41 crystals, half of the frequencies were within 1.6% and nine in ten within 7%, soft ones worst, but no intensity was compared with a measurement; none of those tests used our PAW files with 4f in the core."}, "notes": ["By symmetry, the optical modes are 5A1g + 6Eg, seen in Raman spectra alone; 6A2u + 7Eu, seen in infrared spectra alone; and A1u + A2g, seen in neither.", "Only a few kinds of bond are examined in naming a mode's motion, so it may also stretch others.", "The lines are at their harmonic, transverse frequencies. Stability away from Γ wasn't calculated. Intensities are areas, averaged over directions and for a mole of the formula as it's written. A relative one has the largest as 100, and is null where symmetry forbids the line. Brackets give the direction of the field that is absorbed. Only the main shares of the kinetic energy are given.", "The remaining notes are on the crystal's structure and ground state.", "Tb is calculated as trivalent, with its 4f electrons held in the core, so their moment and levels are left out. Its PAW file is pslibrary's, regenerated with an added f projector that was set by agreement with VASP.", "Tb's filled 4f level can really lie above the anions' bands, and narrow the gap greatly.", "The gap in r²SCAN is usually too narrow, unless a real 4f level lies inside it."], "structure": {"cell": {"a": 5.954, "c": 7.637}, "sites": [["Rb", "1a", 0, 0, 0], ["K", "2d", "1/3", "2/3", 0.3112], ["Tb", "1b", 0, 0, 0.5], ["V", "2d", "1/3", "2/3", 0.7561], ["O", "2d", "1/3", "2/3", 0.9719], ["O", "6i", 0.176, 0.824, 0.6759]], "relaxed_in": "r²SCAN", "starting_structure": "a measured one from the Crystallography Open Database"}, "values": {"infrared_active_lines": 13, "strongest_line_cm-1": 759, "its_intensity_km_per_mol": 6467, "total_intensity_km_per_mol": 11051, "highest_polar_longitudinal_frequency_cm-1": 996, "lines": [{"frequency_cm-1": 41, "symmetry": "Eu (⊥ c)", "relative_intensity": 0, "raman_active": false, "kinetic_energy": "Rb 75%"}, {"frequency_cm-1": 52, "symmetry": "Eg", "relative_intensity": null, "raman_active": true, "kinetic_energy": "O 79%", "motion": "turns VO₄ groups"}, {"frequency_cm-1": 60, "symmetry": "A2g", "relative_intensity": null, "raman_active": false, "kinetic_energy": "O 100%", "motion": "turns VO₄ groups"}, {"frequency_cm-1": 105, "symmetry": "A2u (∥ c)", "relative_intensity": 0, "raman_active": false, "kinetic_energy": "Rb 80%"}, {"frequency_cm-1": 108, "symmetry": "Eu (⊥ c)", "relative_intensity": 0, "raman_active": false, "kinetic_energy": "O 89%", "motion": "turns VO₄ groups"}, {"frequency_cm-1": 108, "symmetry": "A1u", "relative_intensity": null, "raman_active": false, "kinetic_energy": "O 100%", "motion": "turns VO₄ groups"}, {"frequency_cm-1": 120, "symmetry": "Eg", "relative_intensity": null, "raman_active": true, "kinetic_energy": "K 88%"}, {"frequency_cm-1": 120, "symmetry": "A1g", "relative_intensity": null, "raman_active": true, "kinetic_energy": "K 87%"}, {"frequency_cm-1": 123, "symmetry": "Eu (⊥ c)", "relative_intensity": 4, "raman_active": false, "kinetic_energy": "K 83%"}, {"frequency_cm-1": 137, "symmetry": "A2u (∥ c)", "relative_intensity": 0, "raman_active": false, "kinetic_energy": "K 68%, Tb 25%"}, {"frequency_cm-1": 164, "symmetry": "Eg", "relative_intensity": null, "raman_active": true, "kinetic_energy": "O 74%, V 24%", "motion": "shifts VO₄ groups"}, {"frequency_cm-1": 173, "symmetry": "Eu (⊥ c)", "relative_intensity": 14, "raman_active": false, "kinetic_energy": "Tb 60%, O 30%"}, {"frequency_cm-1": 208, "symmetry": "A1g", "relative_intensity": null, "raman_active": true, "kinetic_energy": "V 45%, O 45%", "motion": "shifts VO₄ groups"}, {"frequency_cm-1": 213, "symmetry": "A2u (∥ c)", "relative_intensity": 7, "raman_active": false, "kinetic_energy": "Tb 45%, O 24%, V 21%"}, {"frequency_cm-1": 306, "symmetry": "Eu (⊥ c)", "relative_intensity": 2, "raman_active": false, "kinetic_energy": "O 99%", "motion": "bends VO₄ groups"}, {"frequency_cm-1": 334, "symmetry": "Eg", "relative_intensity": null, "raman_active": true, "kinetic_energy": "O 100%", "motion": "bends VO₄ groups"}, {"frequency_cm-1": 364, "symmetry": "A2u (∥ c)", "relative_intensity": 2, "raman_active": false, "kinetic_energy": "O 77%, V 22%", "motion": "bends VO₄ groups"}, {"frequency_cm-1": 376, "symmetry": "A1g", "relative_intensity": null, "raman_active": true, "kinetic_energy": "O 83%", "motion": "bends VO₄ groups"}, {"frequency_cm-1": 378, "symmetry": "Eu (⊥ c)", "relative_intensity": 0, "raman_active": false, "kinetic_energy": "O 68%, V 30%", "motion": "bends VO₄ groups"}, {"frequency_cm-1": 389, "symmetry": "Eg", "relative_intensity": null, "raman_active": true, "kinetic_energy": "O 66%, V 33%", "motion": "bends VO₄ groups"}, {"frequency_cm-1": 759, "symmetry": "Eu (⊥ c)", "relative_intensity": 100, "raman_active": false, "kinetic_energy": "O 66%, V 34%", "motion": "stretches V–O antisymmetrically"}, {"frequency_cm-1": 771, "symmetry": "Eg", "relative_intensity": null, "raman_active": true, "kinetic_energy": "O 69%, V 31%", "motion": "stretches V–O antisymmetrically"}, {"frequency_cm-1": 838, "symmetry": "A2u (∥ c)", "relative_intensity": 27, "raman_active": false, "kinetic_energy": "O 85%, V 15%", "motion": "stretches V–O"}, {"frequency_cm-1": 907, "symmetry": "A1g", "relative_intensity": null, "raman_active": true, "kinetic_energy": "O 99%", "motion": "stretches V–O symmetrically"}, {"frequency_cm-1": 941, "symmetry": "A2u (∥ c)", "relative_intensity": 13, "raman_active": false, "kinetic_energy": "O 82%, V 18%", "motion": "stretches V–O"}, {"frequency_cm-1": 958, "symmetry": "A1g", "relative_intensity": null, "raman_active": true, "kinetic_energy": "O 69%, V 30%", "motion": "stretches V–O antisymmetrically"}]}, "ground_state": {"method": "r²SCAN", "program": "our DFT code", "energy_above_hull_meV_per_atom": 0, "magnetic_order_without_4f_moments": "none"}, "notes_on_the_results": {"notes": ["The Born charges, as means over directions and each element's atoms, are 1.26 for Rb, 1.19 for K, 4.95 for Tb, 3.59 for V and −1.97 for O. A line's dipole needn't follow from the mean Born charges, since their principal values run from −4.29 to −0.73 for O."]}, "run_times": {"this_property": ["Our DFT code, r²SCAN DFPT Γ-point phonons, permittivity and Born charges with their ground state (14 atoms, 48 k-points): 4.2 min on 16 vCPUs (AMD EPYC)."]}}